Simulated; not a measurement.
{"formula": "RbGdNiO3", "space_group": "Cmcm", "property": "altermagnetism and spin splitting", "method": {"name": "r²SCAN+U (U = 2.4 eV on Ni)", "program": "dft", "known_error": "Its classing of a given order agreed with a second analysis for all 137 antiferromagnets in our tests, so it is as sure as the calculated order and structure."}, "notes": ["These values belong to the calculated collinear order, which may well not be the real one, and another order would have others.", "The remaining notes are on the crystal's structure and ground state.", "In our tests on oxides, the gap in r²SCAN with a U missed measured ones by 0.5 eV on average, and was about as often too wide as too narrow.", "r²SCAN+U can choose the wrong magnetic order, or give one to a crystal that really has none."], "caution": "The crystal's structure or ground state is in some doubt; see the notes after the results.", "structure": {"cell": {"a": 3.53, "b": 12.688, "c": 9.312}, "sites": [["Rb", "4c", 0, 0.2807, 0.25], ["Gd", "4a", 0, 0, 0], ["Ni", "4c", 0, 0.5564, 0.25], ["O", "4c", 0, 0.9712, 0.25], ["O", "8f", 0, 0.3907, 0.5575]], "relaxed_in": "r²SCAN+U (U = 2.4 eV on Ni)", "starting_structure": "a calculated one from the Open Quantum Materials Database"}, "values": {"is_altermagnet": false, "largest_spin_moment_within_a_sphere_μB": 6.85, "best_other_order_less_best_altermagnet_meV_per_magnetic_atom": -10.0}, "ground_state": {"method": "r²SCAN+U", "program": "dft", "energy_above_hull_meV_per_atom": 146, "magnetic_order": "antiferromagnetic"}, "notes_on_the_results": {"notes": ["In the calculated order, Ni spins are opposed in all of the Ni–Ni pairs at 3.53 Å and in all at 4.87 Å. In the calculated order, Gd spins are opposed in all of the Gd–Gd pairs at 3.53 Å and in none at 4.66 Å. The real crystal's pattern can be another.", "It isn't an altermagnet, since a translation takes one spin's atoms to the other's, which makes the two spins' bands the same at every k-point. Of the orders that were searched, the best altermagnet lies 10 meV per Gd or Ni atom higher. That compares the best order of each sort on the structure and k-points of the search's rougher runs, and so leaves out what each gains by relaxing.", "The remaining notes are on the crystal's structure and ground state.", "In rougher runs, whose k-points may differ, another magnetic order lies only 1.1 meV per Gd or Ni atom above the one that is given, and has a gap in r²SCAN+U that is about 0.6 eV narrower."]}}